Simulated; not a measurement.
{"formula": "C6H8N2O6", "space_group": "C2/c", "property": "refractive index and optical absorption", "method": {"name": "r²SCAN+rVV10 by independent particles, moved to HSE06's gap, without excitons, local fields, phonons or spin–orbit coupling", "program": "dft", "known_error": "In our tests on three crystals of molecules or rare-gas atoms the refractive index was 6 to 9% too high, partly because their relaxed cells are denser than the measured ones."}, "notes": ["Local fields, which are strong in a molecule or a molecular ion, would lower the index most along its bonds, and can halve the birefringence, though they hardly changed a carbonate's.", "The onsets rest on HSE06's gap, which is too narrow in such crystals, and leave out excitons, which lower a real edge and so take back much of that error, or reverse it. In our two tests, that gap lay 0.3 and 0.4 eV above the measured edge of absorption.", "Coordinates of k are in the reciprocal axes of the conventional cell.", "The remaining notes are on the crystal's structure and ground state.", "In a crystal of molecules, the gap in r²SCAN+rVV10 was typically 35 to 45% narrower than by G₀W₀ in our tests."], "structure": {"cell": {"a": 5.251, "b": 12.82, "c": 11.351, "beta": 99.64}, "sites": [["C", "8f", 0.0858, 0.0487, 0.2089], ["C", "8f", 0.0984, 0.2271, 0.216], ["C", "8f", 0.1516, 0.0461, 0.6428], ["H", "8f", 0.0527, 0.2488, 0.5438], ["H", "8f", 0.0731, 0.3485, 0.9123], ["H", "8f", 0.096, 0.3985, 0.4464], ["H", "8f", 0.187, 0.2982, 0.191], ["O", "8f", 0.0058, 0.1163, 0.8839], ["O", "8f", 0.0646, 0.3246, 0.544], ["O", "8f", 0.1198, 0.4582, 0.3879], ["N", "8f", 0.1822, 0.1383, 0.1763]], "relaxed_in": "r²SCAN+rVV10", "starting_structure": "a measured one from the Crystallography Open Database"}, "values": {"refractive_index_at_long_wavelengths": 1.72, "electronic_permittivity": 2.95, "refractive_index_at_589_nm": 1.75, "refractive_index_at_589_nm_by_polarisation": {"at 42° from c": 1.51, "at 32° from a": 1.83, "along b": 1.89}, "birefringence_at_long_wavelengths": 0.34, "birefringence_at_589_nm": 0.376, "abbe_number": 28, "onset_of_direct_absorption_at_1_per_μm_eV": 4.63, "onset_above_band_gap_eV": 0.03, "onset_of_direct_absorption_at_10_per_μm_eV": 4.94, "direct_absorption_at_589_nm_per_μm": 0, "efficiency_of_an_ideal_solar_cell_0.5_μm_thick_by_direct_absorption_percent": 0.0}, "ground_state": {"method": "r²SCAN+rVV10", "program": "dft", "energy_above_hull_meV_per_atom": 180, "magnetic_order": "none"}, "notes_on_the_results": {"notes": ["Every transition is moved up by 1.23 eV, which makes the least direct gap 4.63 eV, as in HSE06. The band gap in HSE06 is 4.60 eV, and without phonons nothing is absorbed between the two.", "The transition across r²SCAN+rVV10's least direct gap, at a point near k = (0.22, 0, 0), is weak: its Kane energy 2|p|²/m is 0.03 eV, as a mean over polarisations. The first transition at that point whose mean Kane energy is 1 eV or more lies 0.51 eV higher.", "The polarisations' onsets lie close together: their spread, from where one reaches 1 per μm to where all do, is 0.06 eV.", "Up to 12 eV, the mean ε₂, smoothed by 0.1 eV, has 6 peaks, of which the lowest in energy and the most prominent are 3.7 at 5.2 eV, 2.8 at 6.2 eV, 2.4 at 7.3 eV and 2.2 at 9.1 eV.", "The remaining notes are on the crystal's structure and ground state.", "Its volume ends 7% smaller than in the measured structure from which it began. The calculation leaves out thermal and zero-point expansion.", "Another structure of this formula, in space group P-1, made of separate C₆H₄O₄N₂ and H₂O groups whose atoms are bonded differently, lies 16 meV per atom below the crystal."]}, "run_times": {"this_property": ["HSE06 single point with band energies (44 atoms, 20 k-points, bands at 5 k-points): 38 s on 16 vCPUs (Intel Xeon).", "r²SCAN+rVV10 single point with independent-particle optics (44 atoms, 75 k-points, 176 bands, k·p interpolation between the k-points): 22 s on 16 vCPUs (AMD EPYC).", "r²SCAN+rVV10 single point with independent-particle optics (44 atoms, 75 k-points, 1 k-point for the optics, 60 empty bands): 24 s on 16 vCPUs (Intel Xeon).", "Together these used 22 vCPU-minutes."]}}